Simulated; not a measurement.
{"formula": "SrGa2Al4", "space_group": "Cmmm", "property": "optical response and colour of a metal", "method": {"name": "r²SCAN", "program": "dft", "known_error": "In our tests on 21 metals, its reflectance near 633 nm missed the measured one by 4 percentage points in the median, but by 19 to 28 in copper, TiN and AuAl₂, and in an earlier test by 38 in VN."}, "notes": ["The spectrum is that of independent particles, without local fields or spin–orbit coupling. The free electrons' damping isn't calculated, but taken as 0.1 eV. The transitions between bands are smeared by 0.1 eV, and their lifetimes, which would smooth peaks and dips, are left out.", "A reflectance is a flat surface's at normal incidence, and the colour is that of its mirror reflection in daylight. They and ε are means over polarisations. The film is free-standing and has that mean ε, and the sunlight is AM1.5G. The sphere is far smaller than the wavelength, and a value for a range is a mean over photon energy. The dip is the lowest clear local minimum from 390 to 750 nm, and its place is only rough.", "The lowest plasmon is taken as the first energy at which ε₁ rises through zero with an ε₂ under 2, or under 5 if that zero is sharp. The strongest peak of energy loss can lie far higher. Over 8 eV ε₁ often grazes zero, so the plasmon can be many eV wide, and another zero could have counted. Its energy hasn't been tested against measurement."], "values": {"unscreened_plasma_energy_of_free_electrons_eV": 6.36, "least_unscreened_plasma_energy_over_polarisations_eV": 5.29, "polarisation_of_plasmon_and_onset": "along c", "lowest_plasmon_eV": 13.64, "interband_onset_eV": null, "reflectance_percent": {"450 nm": 72, "550 nm": 68, "633 nm": 65, "650 nm": 65}, "permittivity_at_633_nm": {"ε1": -7.1, "ε2": 32}, "dip_in_reflectance": {"wavelength_nm": 620, "reflectance_percent": 65}, "interband_ε2": {"0.5 eV": 62, "0.75 eV": 35, "1 eV": 31, "1.25 eV": 38, "1.5 eV": 38, "2 eV": 32, "3 eV": 17, "5 eV": 3.2}, "plasmonic_quality_−ε1/ε2_at_633_nm": 0.22, "colour_CIELAB": {"L*": 86, "a*": -1, "b*": -3, "C*": 3}, "sunlight_absorbed_by_an_opaque_piece_percent": 29, "daylight_through_a_10_nm_film_percent": 12, "width_of_hyperbolic_range_eV": 0.0, "absorption_of_a_small_sphere_in_water_um2_per_um3": {"400 to 700 nm": 8.7, "700 to 1350 nm": 3.5}, "mean_interband_ε2_from_800_to_2500_nm": 38}, "structure": {"cell": {"a": 4.308, "b": 15.074, "c": 4.257}, "sites": [["Sr", "2a", 0, 0, 0], ["Ga", "4j", 0, 0.4128, 0.5], ["Al", "4i", 0, 0.3082, 0], ["Al", "4j", 0, 0.1872, 0.5]], "relaxed_in": "r²SCAN", "starting_structure": "a calculated one from the Alexandria database"}, "ground_state": {"method": "r²SCAN", "program": "dft", "energy_above_hull_meV_per_atom": 69, "magnetic_order": "none"}, "notes_on_the_results": {"notes": ["The free electrons' plasma energy is 6.36 eV (6.7 along a, 5.3 along b and 7.0 along c). The plasmon is given for light polarised along c, where the crystal conducts best. With the transitions between bands, the lowest plasmon lies at 13.64 eV, where that polarisation's ε₁ rises through zero and ε₂, with the free electrons' part, is 0.12.", "Up to 8 eV, the mean ε₂ of the transitions between bands has a local peak of 39 at 1.4 eV. For light polarised along c, the ε₂ of the transitions between bands is already over 1 at 0.3 eV, the lowest energy that is looked at, so no onset is given. A clear window, in which it stays under 1 just above the plasmon, is looked for only where the plasmon lies under 5 eV.", "At 633 nm, depending on the polarisation, it reflects 61% along a, 66% along b and 68% along c, a contrast of 7 points.", "The absorption of a small sphere of it in water has no strong, clear peak between 0.5 and 5 eV, but rises to 55 μm² per μm³ by 5 eV. The sphere's plasmon needs ε₁ near −3.5 and a small ε₂.", "From 1.02 eV to 1.53 eV, ε₁ is negative for one polarisation and positive for another. But to count as hyperbolic it has to be larger in size than ε₂ in both, and no such range is 0.05 eV wide. Within that stretch it comes nearest at 1.28 eV, where ε is −22 + 39i along a, 9.3 + 45i along b and −9.4 + 38i along c."]}, "run_times": {"this_property": ["r²SCAN single point with independent-particle optics (7 atoms, 400 k-points, 100-point k-mesh for the optics, 71 bands, k·p interpolation between the k-points): 55 s on 4 vCPUs (AMD EPYC)."]}}